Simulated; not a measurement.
{"material": "BaHf₀.₂₅Sn₀.₇₅O₃/BaSnO₃ on BaHf₀.₂₅Sn₀.₇₅O₃(001)", "family": "junctions of perovskite oxides", "design": {"substrate": "BaHf0.25Sn0.75O3", "face": "001", "first": "BaHf0.25Sn0.75O3", "second": "BaSnO3"}, "junction": "BaHf₀.₂₅Sn₀.₇₅O₃/BaSnO₃ on BaHf₀.₂₅Sn₀.₇₅O₃(001)", "structure": "perovskite", "substrate": "BaHf₀.₂₅Sn₀.₇₅O₃", "face": "(001)", "method": {"program": "dft", "version": "0.2.0 for most permittivities and relaxations of superlattices", "settings": "PAW at 520 eV. Each layer is relaxed in r²SCAN as a strained bulk crystal. Its band edges are those of a dielectric-dependent hybrid, which is PBE0 with its share of exact exchange set once to the inverse of the layer's electronic permittivity in r²SCAN. r²SCAN adds the shifts from a finer k-mesh and from spin–orbit coupling. The potentials at the atoms of an r²SCAN superlattice line up the two layers, whose middles are held while the interfaces relax, and the barriers are the mean of its two interfaces'."}, "check_against_measurements": {"summary": "The barrier for holes was compared with five measured junctions (Schafranek et al., 2011; Treske et al., 2015; Baniecki et al., 2017; Kim et al., 2019; Hoffmann et al., 2026), which are too few for a verdict. Two of the five are photoemission values that their authors think 0.3 and 0.4 eV too small, and two more junctions were left out since laboratories disagree. Its mean error was 0.58 eV in a value, more than the measured values' mean size of 0.34 eV, and 0.43 eV in a change between two junctions, which beats predicting no change (0.73 eV) only through one of the five. Two barriers calculated as 1.1 eV were measured as 0.16 and 0.30 eV, and one calculated as −0.54 eV as 0.15 eV. HSE06, which hadn't been chosen beforehand, did better on the same five, with 0.37 eV in a value and 0.16 eV in a change. The barrier for electrons did worse than predicting no change, with a mean error of 1.2 eV on six junctions, whose values were derived from valence offsets and gaps, or from tunnelling fits that their authors call underestimates (Kim et al., 2017 and 2019; Cho et al., 2021). Alloys and the gaps are unchecked.", "properties": {"barrier for holes": {"bar": "missed, with too few cases, an error in a change of 0.43 eV, against a bar of 0.35 and 0.73 for predicting no change, and an error in a value of 0.58 eV, against a bar of 0.17", "least_change_taken_as_resolved": "0.75 eV"}}, "failed": {"barrier for electrons": "an error in a change of 0.83 eV, against a bar of 0.13 and 0.27 for predicting no change"}}, "warnings": "An alloy is one small ordered cell, the interfaces are undoped, and the atoms don't vibrate. Whether a layer could be grown, or would relax its strain, separate or take another structure, is untested. Each bulk layer keeps a centre of inversion, so a ferroelectric is calculated unpolarised. The superlattice's free planes can polarise. In five junctions with a titanate, barring their moves in the plane changed the r²SCAN line-up by up to 0.05 eV. Relaxed in the DFT code's r²SCAN, eleven alloys' lattice constants lay from 0.1% below to 0.8% above the interpolated ones, so an alloy's strains can be out by that much. Two B cations in equal amounts are in rock-salt order, whose gap may be far from a random alloy's. The layers share an AO plane at one interface and a BO₂ plane at the other, and the barriers are the mean of the two. Those planes leave no charge even where the cations' valences differ, so any electron gas is left out.", "definitions": "The barrier for electrons is the second layer's conduction edge less the first's, and that for holes is the first's valence edge less the second's. Of the four methods, the last is the result, and the only one that the check against measurements speaks of. The substrate only sets the lattice in the plane. Strain is positive under tension, against a lattice that in an alloy is interpolated linearly between calculated ones.", "barriers_from_the_first_layer_into_the_second_eV": {"r²SCAN": {"electrons": -1.447, "holes": -0.015}, "HSE06": {"electrons": -1.492, "holes": 0.017}, "dielectric-dependent hybrid": {"electrons": -1.531, "holes": -0.025}, "that hybrid with spin–orbit coupling": {"electrons": -1.53, "holes": -0.026}}, "calculated_alignment": "between straddling and staggered, as one barrier is under 0.1 eV", "layers": [{"material": "BaHf₀.₂₅Sn₀.₇₅O₃", "is_an_ordered_model_of_an_alloy": true, "strains_along_the_cell_vectors_in_the_plane_percent": [0.0, 0.0], "principal_strains_in_the_plane_percent": [0.0, 0.0], "strain_along_the_growth_percent": -0.05, "mean_bonds_A": {"Hf–O": 2.079, "Sn–O": 2.068}, "mean_B_O_B_angles_degrees": {"in the plane": 180.0, "across the plane": 180.0}, "electronic_permittivity_r2scan": 4.25, "share_of_exact_exchange": 0.235, "orbitals_of_the_edges_r2scan": {"valence": {"O 2p": 1.0}, "conduction": {"O 2s": 0.222, "O 2p": 0.154, "Hf 6s": 0.035, "Sn 5s": 0.514, "Ba 5s": 0.009, "Ba 6s": 0.058}}, "gap_eV": {"r²SCAN": 2.975, "HSE06": 3.933, "dielectric-dependent hybrid": 4.519, "that hybrid with spin–orbit coupling": 4.521}, "structure_before_relaxing_A": {"symbols": ["O", "O", "O", "O", "O", "O", "O", "O", "O", "O", "O", "O", "Hf", "Sn", "Sn", "Sn", "Ba", "Ba", "Ba", "Ba"], "cell": [[5.859, 0.0, 0.0], [0.0, 5.859, 0.0], [0.0, 0.0, 8.285]], "positions": [[1.318275, 1.611225, -0.207147], [4.247775, 1.318275, 0.207147], [1.611225, 4.540725, -0.207147], [4.540725, 4.247775, 0.207147], [0.292919, 0.0, 2.07125], [2.636581, 2.9295, 2.07125], [1.318275, 1.611225, 4.349647], [4.247775, 1.318275, 3.935353], [1.611225, 4.540725, 4.349647], [4.540725, 4.247775, 3.935353], [-0.292919, 0.0, 6.21375], [3.222419, 2.9295, 6.21375], [0.0, 0.0, 0.0], [2.9295, 2.9295, 0.0], [0.0, 0.0, 4.1425], [2.9295, 2.9295, 4.1425], [2.9295, 0.0, 2.07125], [0.0, 2.9295, 2.07125], [2.9295, 0.0, 6.21375], [0.0, 2.9295, 6.21375]]}, "structure_after_relaxing_A": {"symbols": ["O", "O", "O", "O", "O", "O", "O", "O", "O", "O", "O", "O", "Hf", "Sn", "Sn", "Sn", "Ba", "Ba", "Ba", "Ba"], "cell": [[5.859, 0.0, 0.0], [0.0, 5.859, 0.0], [-1.1e-05, 2e-06, 8.281144]], "positions": [[1.469517, 1.469255, 8.281084], [4.389755, 1.469521, 0.000236], [1.469234, 4.389481, 8.280908], [4.389472, 4.389747, 6e-05], [0.000192, -8.1e-05, 2.082282], [2.929261, 2.929639, 2.079553], [1.465377, 1.465555, 4.140646], [4.393444, 1.465384, 4.140292], [1.465545, 4.393618, 4.140851], [4.393612, 4.393447, 4.140497], [5.858797, 8.3e-05, 6.198861], [2.929728, 2.929363, 6.201591], [0.0, -0.0, 0.0], [2.9295, 2.9295, 0.0], [-5e-06, 1e-06, 4.140572], [2.929495, 2.929501, 4.140572], [2.929493, -6.2e-05, 2.086997], [-5e-06, 2.929458, 2.086993], [2.929496, 6.4e-05, 6.194147], [-6e-06, 2.929544, 6.19415]]}}, {"material": "BaSnO₃", "is_an_ordered_model_of_an_alloy": false, "strains_along_the_cell_vectors_in_the_plane_percent": [0.29, 0.29], "principal_strains_in_the_plane_percent": [0.29, 0.29], "strain_along_the_growth_percent": -0.17, "mean_bonds_A": {"Sn–O": 2.068}, "mean_B_O_B_angles_degrees": {"in the plane": 180.0, "across the plane": 180.0}, "electronic_permittivity_r2scan": 4.36, "share_of_exact_exchange": 0.229, "orbitals_of_the_edges_r2scan": {"valence": {"O 2p": 1.0}, "conduction": {"O 2s": 0.263, "Sn 5s": 0.685, "Ba 5s": 0.006, "Ba 6s": 0.045}}, "gap_eV": {"r²SCAN": 1.513, "HSE06": 2.458, "dielectric-dependent hybrid": 2.963, "that hybrid with spin–orbit coupling": 2.965}, "structure_before_relaxing_A": {"symbols": ["O", "O", "O", "O", "O", "O", "O", "O", "O", "O", "O", "O", "Sn", "Sn", "Sn", "Sn", "Ba", "Ba", "Ba", "Ba"], "cell": [[5.859, 0.0, 0.0], [0.0, 5.859, 0.0], [0.0, 0.0, 8.247608]], "positions": [[1.318275, 1.611225, -0.206186], [4.247775, 1.318275, 0.206186], [1.611225, 4.540725, -0.206186], [4.540725, 4.247775, 0.206186], [0.292956, 0.0, 2.061902], [2.636544, 2.9295, 2.061902], [1.318275, 1.611225, 4.32999], [4.247775, 1.318275, 3.917618], [1.611225, 4.540725, 4.32999], [4.540725, 4.247775, 3.917618], [-0.292956, 0.0, 6.185706], [3.222456, 2.9295, 6.185706], [0.0, 0.0, 0.0], [2.9295, 2.9295, 0.0], [0.0, 0.0, 4.123804], [2.9295, 2.9295, 4.123804], [2.9295, 0.0, 2.061902], [0.0, 2.9295, 2.061902], [2.9295, 0.0, 6.185706], [0.0, 2.9295, 6.185706]]}, "structure_after_relaxing_A": {"symbols": ["O", "O", "O", "O", "O", "O", "O", "O", "O", "O", "O", "O", "Sn", "Sn", "Sn", "Sn", "Ba", "Ba", "Ba", "Ba"], "cell": [[5.859, 0.0, 0.0], [0.0, 5.859, 0.0], [0.0, 0.0, 8.247689]], "positions": [[1.464743, 1.464766, 8.24756], [4.394243, 1.464734, 0.000129], [1.464757, 4.394266, 8.24756], [4.394257, 4.394234, 0.000129], [9.3e-05, -0.000116, 2.061922], [2.929407, 2.929384, 2.061922], [1.464743, 1.464766, 4.123974], [4.394243, 1.464734, 4.123716], [1.464757, 4.394266, 4.123974], [4.394257, 4.394234, 4.123716], [5.858907, 0.000116, 6.185767], [2.929593, 2.929616, 6.185767], [0.0, -0.0, -0.0], [2.9295, 2.9295, -0.0], [0.0, -0.0, 4.123845], [2.9295, 2.9295, 4.123845], [2.929443, 4.3e-05, 2.061922], [5.7e-05, 2.929543, 2.061922], [2.929557, -4.3e-05, 6.185767], [-5.7e-05, 2.929457, 6.185767]]}}], "superlattice": {"thicknesses_A": {"BaHf₀.₂₅Sn₀.₇₅O₃": 22.8, "BaSnO₃": 26.8}, "atoms_held": [1, 3, 6, 8, 11, 14, 17, 20, 23, 26, 29, 31, 34, 36, 39, 42, 45, 48, 51, 53, 56, 59, 63, 66, 70, 73, 76, 79, 82, 85, 89, 92, 95, 98, 102, 105, 108, 111, 115, 118], "structure_before_relaxing_A": {"symbols": ["O", "O", "O", "O", "O", "O", "O", "O", "O", "O", "O", "O", "O", "O", "O", "O", "O", "O", "O", "O", "O", "O", "O", "O", "O", "O", "O", "O", "O", "O", "O", "O", "O", "Hf", "Hf", "Hf", "Sn", "Sn", "Sn", "Sn", "Sn", "Sn", "Sn", "Sn", "Ba", "Ba", "Ba", "Ba", "Ba", "Ba", "Ba", "Ba", "Ba", "Ba", "Ba", "O", "O", "O", "O", "O", "O", "O", "O", "O", "O", "O", "O", "O", "O", "O", "O", "O", "O", "O", "O", "O", "O", "O", "O", "O", "O", "O", "O", "O", "O", "O", "O", "O", "O", "O", "O", "O", "O", "O", "Sn", "Sn", "Sn", "Sn", "Sn", "Sn", "Sn", "Sn", "Sn", "Sn", "Sn", "Sn", "Sn", "Ba", "Ba", "Ba", "Ba", "Ba", "Ba", "Ba", "Ba", "Ba", "Ba", "Ba", "Ba", "Ba"], "cell": [[5.859, 0.0, 0.0], [0.0, 5.859, 0.0], [-3e-05, 6e-06, 49.578135]], "positions": [[1.469498, 1.469258, 49.578075], [1.469517, 1.469255, 8.281084], [1.469506, 1.469257, 16.562228], [4.389744, 1.469523, 8.28138], [4.389733, 1.469525, 16.562524], [1.469215, 4.389485, 49.577899], [1.469234, 4.389481, 8.280908], [1.469223, 4.389483, 16.562052], [4.389461, 4.389749, 8.281204], [4.38945, 4.389751, 16.562348], [0.000192, 5.858919, 2.082282], [0.000181, 5.858921, 10.363426], [0.00017, 5.858923, 18.64457], [2.929261, 2.929639, 2.079553], [2.92925, 2.929641, 10.360697], [2.929239, 2.929643, 18.641841], [1.465377, 1.465555, 4.140646], [1.465366, 1.465557, 12.42179], [1.465355, 1.465559, 20.702934], [4.393444, 1.465384, 4.140292], [4.393433, 1.465386, 12.421436], [4.393422, 1.465388, 20.70258], [1.465545, 4.393618, 4.140851], [1.465534, 4.39362, 12.421995], [1.465523, 4.393622, 20.703139], [4.393612, 4.393447, 4.140497], [4.393601, 4.393449, 12.421641], [4.39359, 4.393451, 20.702785], [5.858797, 8.3e-05, 6.198861], [5.858786, 8.5e-05, 14.480005], [2.929728, 2.929363, 6.201591], [2.929717, 2.929365, 14.482735], [2.929706, 2.929367, 22.763879], [-0.0, -0.0, 0.0], [5.858989, 2e-06, 8.281144], [5.858978, 4e-06, 16.562288], [2.929489, 2.929502, 8.281144], [2.929478, 2.929504, 16.562288], [5.858995, 1e-06, 4.140572], [5.858984, 3e-06, 12.421716], [5.858973, 5e-06, 20.70286], [2.929495, 2.929501, 4.140572], [2.929484, 2.929503, 12.421716], [2.929473, 2.929505, 20.70286], [2.929493, 5.858938, 2.086997], [2.929482, 5.85894, 10.368141], [2.929471, 5.858942, 18.649285], [5.858995, 2.929458, 2.086993], [5.858984, 2.92946, 10.368137], [5.858973, 2.929462, 18.649281], [2.929496, 6.4e-05, 6.194147], [2.929485, 6.6e-05, 14.475291], [5.858994, 2.929544, 6.19415], [5.858983, 2.929546, 14.475294], [5.858972, 2.929548, 22.756438], [1.464713, 1.464772, 24.834939], [1.464713, 1.464772, 33.082628], [1.464713, 1.464772, 41.330317], [4.394213, 1.46474, 24.835197], [4.394213, 1.46474, 33.082886], [4.394213, 1.46474, 41.330575], [4.394243, 1.464734, 0.000129], [1.464727, 4.394272, 24.834939], [1.464727, 4.394272, 33.082628], [1.464727, 4.394272, 41.330317], [4.394227, 4.39424, 24.835197], [4.394227, 4.39424, 33.082886], [4.394227, 4.39424, 41.330575], [4.394257, 4.394234, 0.000129], [6.3e-05, 5.85889, 26.89699], [6.3e-05, 5.85889, 35.144679], [6.3e-05, 5.85889, 43.392368], [2.929377, 2.92939, 26.89699], [2.929377, 2.92939, 35.144679], [2.929377, 2.92939, 43.392368], [1.464713, 1.464772, 28.959042], [1.464713, 1.464772, 37.206731], [1.464713, 1.464772, 45.45442], [4.394213, 1.46474, 28.958784], [4.394213, 1.46474, 37.206473], [4.394213, 1.46474, 45.454162], [1.464727, 4.394272, 28.959042], [1.464727, 4.394272, 37.206731], [1.464727, 4.394272, 45.45442], [4.394227, 4.39424, 28.958784], [4.394227, 4.39424, 37.206473], [4.394227, 4.39424, 45.454162], [5.858877, 0.000121, 22.773146], [5.858877, 0.000121, 31.020835], [5.858877, 0.000121, 39.268524], [5.858877, 0.000121, 47.516213], [2.929563, 2.929621, 31.020835], [2.929563, 2.929622, 39.268524], [2.929563, 2.929622, 47.516213], [5.85897, 5e-06, 24.835068], [5.85897, 5e-06, 33.082757], [5.85897, 5e-06, 41.330446], [2.92947, 2.929505, 24.835068], [2.92947, 2.929506, 33.082757], [2.92947, 2.929506, 41.330446], [2.9295, 2.9295, -0.0], [5.85897, 5e-06, 28.958913], [5.85897, 5e-06, 37.206602], [5.85897, 5e-06, 45.454291], [2.92947, 2.929506, 28.958913], [2.92947, 2.929506, 37.206602], [2.92947, 2.929506, 45.454291], [2.929413, 4.8e-05, 26.89699], [2.929413, 4.8e-05, 35.144679], [2.929413, 4.8e-05, 43.392368], [2.7e-05, 2.929549, 26.89699], [2.7e-05, 2.929548, 35.144679], [2.7e-05, 2.929548, 43.392368], [2.929527, 5.858963, 22.773146], [2.929527, 5.858963, 31.020835], [2.929527, 5.858962, 39.268524], [2.929527, 5.858962, 47.516213], [5.858913, 2.929462, 31.020835], [5.858913, 2.929462, 39.268524], [5.858913, 2.929462, 47.516213]]}, "structure_after_relaxing_A": {"symbols": ["O", "O", "O", "O", "O", "O", "O", "O", "O", "O", "O", "O", "O", "O", "O", "O", "O", "O", "O", "O", "O", "O", "O", "O", "O", "O", "O", "O", "O", "O", "O", "O", "O", "Hf", "Hf", "Hf", "Sn", "Sn", "Sn", "Sn", "Sn", "Sn", "Sn", "Sn", "Ba", "Ba", "Ba", "Ba", "Ba", "Ba", "Ba", "Ba", "Ba", "Ba", "Ba", "O", "O", "O", "O", "O", "O", "O", "O", "O", "O", "O", "O", "O", "O", "O", "O", "O", "O", "O", "O", "O", "O", "O", "O", "O", "O", "O", "O", "O", "O", "O", "O", "O", "O", "O", "O", "O", "O", "O", "Sn", "Sn", "Sn", "Sn", "Sn", "Sn", "Sn", "Sn", "Sn", "Sn", "Sn", "Sn", "Sn", "Ba", "Ba", "Ba", "Ba", "Ba", "Ba", "Ba", "Ba", "Ba", "Ba", "Ba", "Ba", "Ba"], "cell": [[5.859, 0.0, 0.0], [0.0, 5.859, 0.0], [-3e-05, 6e-06, 49.578135]], "positions": [[1.470212, 1.46892, 49.58637], [1.469517, 1.469255, 8.281084], [1.469721, 1.469299, 16.563369], [4.389744, 1.469523, 8.28138], [4.389759, 1.469553, 16.563592], [1.469929, 4.389823, 49.586194], [1.469234, 4.389481, 8.280908], [1.469438, 4.389441, 16.563193], [4.389461, 4.389749, 8.281204], [4.389476, 4.389723, 16.563416], [0.000335, 5.858919, 2.088337], [0.000181, 5.858921, 10.363426], [0.000342, 5.858923, 18.647044], [2.929592, 2.929639, 2.085853], [2.92925, 2.929641, 10.360697], [2.929539, 2.929643, 18.644193], [1.46515, 1.465617, 4.14462], [1.465366, 1.465557, 12.42179], [1.465204, 1.465353, 20.702828], [4.393175, 1.46535, 4.144461], [4.393433, 1.465386, 12.421436], [4.394228, 1.465178, 20.702604], [1.465318, 4.393556, 4.144825], [1.465534, 4.39362, 12.421995], [1.465372, 4.393828, 20.703033], [4.393343, 4.393481, 4.144666], [4.393601, 4.393449, 12.421641], [4.394396, 4.393661, 20.702809], [5.858788, 8.3e-05, 6.200722], [5.858786, 8.5e-05, 14.480005], [2.929606, 2.929363, 6.203625], [2.929717, 2.929365, 14.482735], [2.929921, 2.929367, 22.769045], [-0.000445, 0.0, 0.007621], [5.858989, 2e-06, 8.281144], [5.859085, 4e-06, 16.563826], [2.929489, 2.929502, 8.281144], [2.929594, 2.929504, 16.562889], [5.858697, 1e-06, 4.144523], [5.858984, 3e-06, 12.421716], [5.859303, 5e-06, 20.706822], [2.929358, 2.929501, 4.144659], [2.929484, 2.929503, 12.421716], [2.929796, 2.929505, 20.704157], [2.928684, 5.858938, 2.092953], [2.929482, 5.85894, 10.368141], [2.929735, 5.858942, 18.651792], [5.858493, 2.929458, 2.092946], [5.858984, 2.92946, 10.368137], [5.859247, 2.929462, 18.651924], [2.929447, 6.4e-05, 6.196302], [2.929485, 6.6e-05, 14.475291], [5.858977, 2.929544, 6.196304], [5.858983, 2.929546, 14.475294], [5.859285, 2.929548, 22.769228], [1.465024, 1.464542, 24.831473], [1.464713, 1.464772, 33.082628], [1.464623, 1.464677, 41.328954], [4.394438, 1.464511, 24.831653], [4.394213, 1.46474, 33.082886], [4.3943, 1.46466, 41.329061], [4.390269, 1.469757, 0.008247], [1.465038, 4.394502, 24.831473], [1.464727, 4.394272, 33.082628], [1.464637, 4.394367, 41.328954], [4.394452, 4.394469, 24.831653], [4.394227, 4.39424, 33.082886], [4.394314, 4.39432, 41.329061], [4.390283, 4.389211, 0.008247], [0.000285, 5.85889, 26.894679], [6.3e-05, 5.85889, 35.144679], [-9.2e-05, 5.85889, 43.388568], [2.929532, 2.92939, 26.894249], [2.929377, 2.92939, 35.144679], [2.929279, 2.92939, 43.388743], [1.464798, 1.464824, 28.957269], [1.464713, 1.464772, 37.206731], [1.46481, 1.465159, 45.452359], [4.394346, 1.464777, 28.9571], [4.394213, 1.46474, 37.206473], [4.39357, 1.465056, 45.452241], [1.464812, 4.39422, 28.957269], [1.464727, 4.394272, 37.206731], [1.464824, 4.393885, 45.452359], [4.39436, 4.394203, 28.9571], [4.394227, 4.39424, 37.206473], [4.393584, 4.393924, 45.452241], [5.859128, 0.000121, 22.769401], [5.858887, 0.000121, 31.019982], [5.858877, 0.000121, 39.268524], [5.859115, 0.000121, 47.504899], [2.929679, 2.929621, 31.019969], [2.929563, 2.929622, 39.268524], [2.929684, 2.929622, 47.508148], [5.859228, 5e-06, 24.832164], [5.85897, 5e-06, 33.082757], [5.858989, 5.859005, 41.328286], [2.929735, 2.929505, 24.831272], [2.92947, 2.929506, 33.082757], [2.929479, 2.929506, 41.329045], [2.929336, 2.9295, 0.008579], [5.859084, 5e-06, 28.957317], [5.85897, 5e-06, 37.206602], [5.858636, 5.859005, 45.448176], [2.92958, 2.929506, 28.95715], [2.92947, 2.929506, 37.206602], [2.929295, 2.929506, 45.450922], [2.929655, 4.8e-05, 26.894446], [2.929413, 4.8e-05, 35.144679], [2.929399, 4.8e-05, 43.38844], [0.000165, 2.929549, 26.894578], [2.7e-05, 2.929548, 35.144679], [-7.8e-05, 2.929548, 43.388444], [2.929791, 5.858963, 22.769665], [2.929527, 5.858963, 31.019912], [2.929527, 5.858962, 39.268524], [2.92864, 5.858962, 47.500371], [5.859012, 2.929462, 31.019917], [5.858913, 2.929462, 39.268524], [5.858438, 2.929462, 47.500363]]}}, "run_times": ["r²SCAN relaxation of a strained layer in the DFT code, 4 runs (20 atoms): 22 to 84 s each on 16 vCPUs (AMD EPYC, Intel Xeon).", "r²SCAN bands and permittivity of a strained layer in the DFT code, 2 runs (20 atoms): 121 to 206 s each on 16 vCPUs (Intel Xeon).", "r²SCAN, HSE06, dielectric-dependent hybrid and spin–orbit levels of a strained layer in the DFT code, 2 runs (20 atoms): 121 to 216 s each on 16 vCPUs (AMD EPYC).", "r²SCAN relaxation of the superlattice (120 atoms): 254 s on 16 vCPUs (Intel Xeon)."]}